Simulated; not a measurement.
{"formula": "Sc4C2P", "space_group": "Cmcm", "property": "Bader charges", "method": {"name": "r²SCAN, with Bader's analysis of the density", "program": "our DFT code", "known_error": "In our tests on over 100 crystals, our DFT code's and VASP's mean charges of an element differed by 0.01 e in the median, and by about 0.3 e at most, in perchlorates, where our DFT code's match a calculation with all the electrons."}, "notes": ["Sites are numbered by element in the order of the structure's list, and are given only where an element's atoms differ by 0.05 e or more.", "A Bader charge is not an oxidation state: in a salt it's usually smaller, and in an alloy it also counts how the atoms share the space.", "Our own script averages the atoms' charges, and gives any maximum of the density on a bond between two like atoms of a non-metal or metalloid to those atoms.", "Electrons between the atoms, as in an electride, count as an atom's unless the density has a maximum there.", "The remaining notes are on the crystal's structure and ground state.", "r²SCAN can give a metal moments that are too large, or that the real one lacks, and can choose the wrong order."], "caution": "The crystal's structure or ground state is in some doubt; see the notes after the results.", "structure": {"cell": {"a": 3.46, "b": 11.111, "c": 11.426}, "sites": [["Sc", "4a", 0, 0, 0], ["Sc", "4c", 0, 0.4368, 0.25], ["Sc", "8f", 0, 0.264, 0.6082], ["C", "8f", 0, 0.3659, 0.0605], ["P", "4c", 0, 0.1119, 0.25]], "relaxed_in": "r²SCAN", "starting_structure": "a calculated one from the Open Quantum Materials Database"}, "values": {"mean_charges_e": {"Sc": 1.62, "C": -2.22, "P": -1.95}, "charges_of_unlike_sites_e": {"Sc1": 1.76, "Sc2": 1.53, "Sc3": 1.59}, "mean_basin_volumes_Å3": {"Sc": 11.0, "C": 18.6, "P": 28.0}, "electrons_outside_the_atoms_per_formula_unit": 0.08}, "ground_state": {"method": "r²SCAN", "program": "our DFT code", "energy_above_hull_meV_per_atom": 0, "magnetic_order": "antiferromagnetic", "kind_of_order_is_decided_in_this_method": false}, "notes_on_the_results": {"notes": ["The density has maxima away from the nuclei, whose 0.08 electrons per formula unit belong to no atom.", "The remaining notes are on the crystal's structure and ground state.", "The magnetic order is undecided, since the lowest states are too close to rank with confidence."]}, "run_times": {"this_property": ["Our DFT code, r²SCAN single point with Bader charges (14 atoms, 450 k-points, spin-polarised): 59 s on 16 vCPUs (AMD EPYC)."]}}